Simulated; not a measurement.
{"formula": "TlIrH2Cl8", "space_group": "P-1", "property": "electric field gradients and quadrupole couplings", "method": {"name": "r²SCAN+rVV10", "program": "dft", "known_error": "These runs use's own PAW data, which differ from the ground state's."}, "notes": ["The gradients are for atoms at rest. Vzz is the tensor's principal value of largest size. A coupling is the size of eQVzz/h, for the isotope's tabulated quadrupole moment Q (Stone, IAEA, INDC(NDS)-0833, 2021). A site's number counts its element's sites in the structure's order.", "Spin–orbit coupling is left out, which can move the gradients at and beside Tl and Ir. In our tests it moved some heavy elements' by next to nothing, and Bi's in Bi₂Se₃ by over half.", "We haven't compared a gradient at Tl with measurement, so the known error doesn't cover it.", "Our tests had no ²H.", "The remaining notes are on the crystal's structure and ground state.", "In our tests on compounds of Rh, Ir, Pd, Pt or Au with oxygen or a halogen, the gap in r²SCAN+rVV10 was typically 30 to 50% narrower than HSE06's, which may itself be too wide."], "caution": "Some of these results are doubtful; see the notes after them.", "structure": {"cell": {"a": 5.939, "b": 6.256, "c": 7.32, "alpha": 88.79, "beta": 89.17, "gamma": 87.13}, "sites": [["Tl", "1a", 0, 0, 0], ["Ir", "1b", 0, 0, 0.5], ["H", "2i", 0.2591, 0.3151, 0.2384], ["Cl", "2i", 0.211, 0.8173, 0.2764], ["Cl", "2i", 0.2347, 0.8493, 0.7253], ["Cl", "2i", 0.2363, 0.2906, 0.4695], ["Cl", "2i", 0.2774, 0.3303, 0.0395]], "relaxed_in": "r²SCAN+rVV10", "starting_structure": "a calculated one from the Alexandria database"}, "values": {"sites": {"Tl": {"Vzz_1e21_V_per_m2": -16.6, "asymmetry": 0.32}, "Ir": {"Vzz_1e21_V_per_m2": -15.5, "asymmetry": 0.06, "Vzz_axis": "towards a neighbouring Cl", "isotope": "191Ir", "quadrupole_coupling_size_MHz": 306, "highest_NQR_line_MHz": 153}, "H": {"Vzz_1e21_V_per_m2": 0.6, "asymmetry": 0.27, "isotope": "2H", "quadrupole_coupling_size_MHz": 0.041, "highest_NQR_line_MHz": 0.034}, "Cl1": {"Vzz_1e21_V_per_m2": -20.2, "asymmetry": 0.57, "isotope": "35Cl", "quadrupole_coupling_size_MHz": 39.8, "highest_NQR_line_MHz": 21.0}, "Cl2": {"Vzz_1e21_V_per_m2": -20.2, "asymmetry": 0.55, "isotope": "35Cl", "quadrupole_coupling_size_MHz": 39.9, "highest_NQR_line_MHz": 20.9}, "Cl3": {"Vzz_1e21_V_per_m2": 18.5, "asymmetry": 0.97, "isotope": "35Cl", "quadrupole_coupling_size_MHz": 36.5, "highest_NQR_line_MHz": 20.9}, "Cl4": {"Vzz_1e21_V_per_m2": -15.2, "asymmetry": 0.93, "isotope": "35Cl", "quadrupole_coupling_size_MHz": 30.0, "highest_NQR_line_MHz": 17.0}}}, "ground_state": {"method": "r²SCAN+rVV10", "program": "dft", "energy_above_hull_meV_per_atom": 41, "magnetic_order": "none"}, "notes_on_the_results": {"notes": ["By Löwdin's projections in the DFT code, Ir's d orbitals hold 7.61 electrons, and dxy + dx²−y² − (dxz + dyz)/2 − dz² is −0.16, with z along the axis of Vzz. These counts move charge from anions to cations, so they compare only between sites with like neighbours, and to about 0.03 electron. A positive imbalance makes Vzz more positive, but uneven p orbitals, which aren't counted, often outweigh it.", "The gradient at Ir is less sure than the known error says.", "Where the asymmetry is near 1, Vzz's sign and axis say little."]}, "run_times": {"this_property": ["r²SCAN+rVV10 single point with electric field gradients (12 atoms, 144 k-points): 22 s on 4 vCPUs (Intel Xeon).", "r²SCAN+rVV10 single point (12 atoms, 144 k-points): 24 s on 16 vCPUs (Intel Xeon).", "Together these used 7.9 vCPU-minutes."]}}